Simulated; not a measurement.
{"formula": "MnOF", "space_group": "C2/m", "property": "band gap", "method": {"name": "HSE06, without phonons or spin–orbit coupling", "program": "dft", "known_error": "In our tests on 44 magnetic insulators of 3d metals, HSE06 missed the measured gap, mostly an edge of absorption, by 0.7 eV on average, and was usually too wide."}, "notes": ["Whether the gap is direct is judged in the zone of the magnetic cell, which is twice as large as the crystal's primitive cell and folds its bands.", "Excitations within a partly filled d shell can absorb light far below this gap.", "The remaining notes are on the crystal's structure and ground state.", "r²SCAN+U can choose the wrong magnetic order, or give one to a crystal that really has none.", "With a U, an order of the d orbitals can distort a crystal far more than it really does."], "caution": "The crystal's structure or ground state is in some doubt; see the notes after the results.", "values": {"band_gap_eV": 3.03, "gap_type": "indirect", "least_direct_gap_eV": 3.36, "sizes_of_the_largest_moments_within_atomic_spheres_μB": {"Mn": 3.35}}, "structure": {"cell": {"a": 7.291, "b": 6.154, "c": 2.985, "beta": 92.3}, "sites": [["Mn", "2a", 0, 0, 0], ["Mn", "2d", 0, 0.5, 0.5], ["O", "4g", 0, 0.3028, 0], ["F", "4i", 0.1884, 0, 0.4759]], "relaxed_in": "r²SCAN+U (U = 1.7 eV on Mn)", "starting_structure": "a calculated one from the Materials Project"}, "ground_state": {"method": "r²SCAN+U", "program": "dft", "energy_above_hull_meV_per_atom": 11, "band_gap_eV": 1.51, "magnetic_order": "antiferromagnetic", "kind_of_order_is_decided_in_this_method": false}, "notes_on_the_results": {"notes": ["The remaining notes are on the crystal's structure and ground state.", "The crystal's relaxation began in space group Cmmm with 6 atoms in the primitive cell, and didn't keep that symmetry.", "The magnetic order is undecided, since the lowest states are too close to rank with confidence.", "In rougher runs, whose k-points may differ, another magnetic order has nearly the lowest one's energy, and a gap in r²SCAN+U that is about 0.3 eV wider."]}, "run_times": {"this_property": ["HSE06 single point with band energies (12 atoms, 60 k-points, bands at 4 k-points, spin-polarised): 26 s on 16 vCPUs (AMD EPYC)."]}}